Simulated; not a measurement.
{"material": "amorphous SiO₂/largely crystalline HfO₂ with an oxide layer of 50% Ra and 50% Yb", "family": "dipole layers between amorphous silica and largely crystalline hafnia", "design": {"dopant": "Yb", "codopant": "Ra", "share": 50}, "added_cations_1e14_per_cm2": {"Ra": 3.63, "Yb": 3.63}, "method": "Learned potentials made this structure. NEP89 quenched the two films, and PET-MAD relaxed them, and then, with every mass set to 25 u, melted the middle of the stack at 5000 K, held it at 3200 K for 4.5 ps, cooled it to 1400 K in 9 ps and then to 100 K, and relaxed it. r²SCAN in VASP at 420 eV (PAW, Γ point, dipole correction) then relaxed it for up to 12 steps, towards 0.12 eV/Å. Atoms tagged 0 stayed where the potentials put them, and those tagged 2 moved as one body. A threshold shift is the vacuum step of a blank, which is the same stack with a layer of HfO₂, less this stack's. The learned potential is poor for open 4f shells, so it melted Lu in place of Yb, and only the DFT relaxation tells the two apart. There Yb is trivalent, with its 4f electrons held in the core, so their levels are left out of the gap. Our DFT code has no PAW file of Eu, Gd or Yb with 4f in the core, so VASP calculated these cells. The undoped ones are our DFT code's.", "check_against_measurements": "This method missed its check: for six elements, differences between mean shifts were 0.32 V off, where 0.25 was allowed and predicting no change gives 0.44. That supports a large change's direction, and not its size. The other quantities are unchecked. No measured shift was compared for Ra. No measured shift was compared for Yb.", "limits": "There is no silicon channel, gate metal or fixed charge, and the layer was put at the interface by hand. The potentials have no explicit long-range electrostatics. PET-MAD's energies favour large dipoles more than r²SCAN's do, so it probably exaggerates differences between layers. The slab's free faces can set its gap. The melt's height is fixed by an assumed volume for each oxide, which the added thickness mostly repeats.", "note": "This is one small glass. Its step scatters from glass to glass by 0.6 to 1.2 V, depending on the layer, so only the mean of many is a prediction. A state's shares are of its weight inside VASP's PAW spheres, and another division would give other shares.", "zero_of_the_shifts": "The blank only adds HfO₂ to HfO₂, which should shift nothing, yet its vacuum step lies 0.26 ± 0.05 V from that of the stack with no layer, for an unknown cause. So the zero of these shifts is unsure by about that much, and those from the blank were mostly more negative than the measured ones.", "threshold_shift_of_all_cells_V": {"mean": -0.791, "standard_error": 0.085, "cells": 128, "mean_from_the_stack_with_no_layer": -0.526}, "r2SCAN": {"vacuum_step_hafnia_less_silica_eV": 0.886, "slab_gap_eV": 3.048, "highest_filled_state_shares": {"O": 0.95, "Si": 0.0, "Hf": 0.05, "Yb": 0.0, "Ra": 0.0}, "lowest_empty_state_shares": {"O": 0.61, "Si": 0.3, "Hf": 0.01, "Yb": 0.07, "Ra": 0.0}, "threshold_shift_V": -2.348, "largest_force_left_eV_per_angstrom": 0.244, "dopants": {"Ra": {"effective_coordination_number": 5.88, "oxygen_bond_angstrom": 2.799, "share_of_its_oxygens_on_Si": 0.11, "share_of_its_oxygens_on_Hf": 0.84}, "Yb": {"effective_coordination_number": 5.0, "oxygen_bond_angstrom": 2.177, "share_of_its_oxygens_on_Si": 0.33, "share_of_its_oxygens_on_Hf": 0.71}}, "Si_O_Si_bridges": 44, "oxygens_on_one_Si": 7, "O_O_bonds": 0}, "structure_from_the_learned_potentials": {"cell_angstrom": [10.5, 10.5, 30.0], "elements": "O Si O O O O O O O O O O O Si Si Si O O Si Si O O O O Si Si O Si Si O Si O Si O O O O Si O Si Si O O O Si O O O O O Si O O O O O O O Si O Si O Si O O Si Si Si Si O O O Hf O O Hf Hf O O O O O O O O O O O O Hf O O O Hf O Hf O O O O O O Hf O Hf O O Hf Hf Hf O O Hf O O O Hf Hf O O O O Hf O Hf Hf O Hf O Hf O Hf O O Hf Hf O O O Hf O O O Hf O Yb Ra Ra Yb Ra Yb O O Yb O O O O O O Ra O", "tags": "011001110001000011001101111100011001001110000010100101100001111000110011111211222221112122211112112122211122112122221122112121221122211222111212111111111111111111", "positions_angstrom": [[9.02, 7.674, 6.28], [9.535, 8.521, 11.774], [4.663, 9.61, 11.447], [6.569, 7.898, 8.89], [5.704, 0.952, 7.932], [3.404, 7.963, 15.055], [7.557, 5.736, 12.918], [2.666, 1.896, 9.615], [7.184, 9.766, 6.342], [5.627, 4.313, 5.714], [6.888, 3.154, 7.599], [3.016, 4.796, 9.764], [9.786, 10.264, 6.24], [10.114, 6.482, 6.618], [3.222, 9.884, 6.56], [6.782, 3.162, 5.971], [10.415, 7.754, 12.74], [2.704, 0.048, 15.302], [4.653, 4.762, 6.98], [9.652, 3.538, 6.255], [5.822, 6.152, 10.702], [1.116, 6.131, 10.867], [3.261, 10.345, 8.113], [5.723, 2.592, 9.995], [6.049, 5.666, 12.253], [2.467, 6.327, 9.985], [2.145, 9.876, 10.45], [3.159, 8.987, 11.389], [9.175, 4.836, 8.877], [6.327, 1.685, 5.48], [5.993, 0.391, 6.408], [7.307, 10.226, 10.223], [5.52, 10.351, 12.618], [0.166, 2.249, 6.113], [3.303, 5.57, 6.556], [10.376, 4.824, 12.874], [5.41, 5.811, 7.946], [2.508, 6.942, 6.972], [5.409, 1.439, 12.422], [5.278, 2.758, 11.533], [7.723, 8.835, 9.527], [2.224, 7.022, 8.565], [3.272, 8.268, 6.48], [9.987, 6.098, 8.21], [8.67, 9.215, 6.771], [1.891, 0.118, 5.939], [8.542, 7.927, 10.675], [4.352, 3.371, 7.816], [8.189, 1.887, 11.577], [10.084, 5.055, 5.808], [0.534, 0.724, 6.643], [9.594, 4.495, 10.416], [1.067, 7.062, 6.261], [2.603, 9.039, 12.943], [6.159, 3.966, 12.147], [8.748, 9.251, 8.392], [8.274, 3.358, 5.399], [9.363, 3.619, 7.838], [5.638, 2.512, 8.405], [3.745, 3.19, 11.624], [8.037, 0.341, 11.555], [5.036, 6.211, 13.344], [0.404, 4.78, 11.39], [4.597, 10.316, 5.84], [0.81, 0.624, 8.272], [6.348, 6.304, 9.146], [2.686, 3.3, 10.422], [3.375, 9.446, 14.419], [2.168, 0.381, 9.162], [7.698, 5.417, 9.141], [9.511, 10.11, 11.743], [3.261, 7.45, 10.871], [4.332, 6.086, 15.43], [1.663, 8.846, 18.829], [7.113, 8.828, 20.986], [1.895, 0.763, 24.168], [1.743, 10.122, 20.379], [1.687, 6.302, 18.745], [3.644, 7.162, 24.6], [3.644, 9.969, 24.541], [7.143, 9.971, 24.548], [7.146, 1.912, 24.599], [3.644, 4.72, 24.546], [7.045, 3.505, 20.998], [5.716, 4.082, 18.719], [2.003, 1.101, 19.087], [8.884, 4.766, 22.592], [8.657, 0.448, 15.601], [8.893, 7.488, 22.785], [8.894, 0.766, 24.171], [5.393, 10.014, 22.587], [8.064, 4.49, 16.667], [6.894, 1.868, 17.27], [5.522, 10.011, 20.328], [0.168, 8.731, 20.954], [1.895, 6.014, 24.173], [9.221, 8.845, 18.704], [8.292, 3.322, 14.435], [8.883, 10.015, 22.587], [0.11, 6.035, 20.8], [7.142, 4.722, 24.554], [5.393, 4.766, 22.592], [5.396, 0.765, 24.172], [8.822, 3.253, 19.154], [5.29, 4.901, 20.563], [3.607, 9.209, 20.789], [3.644, 1.91, 24.598], [0.145, 3.351, 23.073], [0.286, 2.337, 19.214], [1.948, 4.942, 20.407], [1.892, 4.762, 22.59], [0.23, 3.54, 20.908], [3.646, 8.6, 23.07], [1.895, 2.236, 22.781], [5.394, 7.487, 22.787], [1.892, 10.011, 22.585], [8.518, 2.274, 16.223], [0.093, 7.405, 19.326], [0.142, 9.97, 24.538], [0.145, 7.162, 24.598], [5.113, 1.337, 19.561], [3.611, 3.689, 20.937], [0.145, 8.599, 23.069], [10.355, 0.705, 20.341], [7.144, 3.356, 23.076], [8.842, 9.793, 20.43], [7.146, 7.164, 24.601], [3.645, 3.351, 23.072], [1.702, 3.744, 18.766], [8.87, 4.885, 20.432], [0.146, 1.911, 24.598], [8.893, 6.016, 24.176], [5.397, 2.238, 22.787], [5.291, 8.961, 18.686], [7.182, 5.08, 14.987], [5.395, 6.015, 24.176], [8.894, 2.239, 22.784], [0.143, 4.72, 24.544], [6.804, 6.802, 15.908], [6.881, 2.381, 19.253], [3.76, 6.19, 20.367], [1.894, 7.485, 22.783], [9.174, 6.039, 18.672], [7.144, 8.605, 23.073], [10.29, 2.192, 17.187], [1.518, 7.009, 14.049], [6.653, 9.554, 16.462], [3.765, 2.47, 17.571], [8.487, 3.756, 12.433], [0.409, 9.872, 16.5], [3.544, 7.636, 18.846], [1.252, 3.442, 11.112], [0.459, 7.415, 15.65], [6.941, 5.838, 17.948], [5.439, 4.384, 15.416], [4.55, 6.398, 17.382], [4.928, 9.876, 14.04], [7.117, 10.075, 12.702], [2.547, 5.401, 15.024], [7.484, 0.566, 19.814], [0.399, 5.05, 16.683], [7.044, 5.925, 20.139]]}, "structure_after_r2SCAN": {"cell_angstrom": [10.5, 10.5, 30.0], "elements": "O Si O O O O O O O O O O O Si Si Si O O Si Si O O O O Si Si O Si Si O Si O Si O O O O Si O Si Si O O O Si O O O O O Si O O O O O O O Si O Si O Si O O Si Si Si Si O O O Hf O O Hf Hf O O O O O O O O O O O O Hf O O O Hf O Hf O O O O O O Hf O Hf O O Hf Hf Hf O O Hf O O O Hf Hf O O O O Hf O Hf Hf O Hf O Hf O Hf O O Hf Hf O O O Hf O O O Hf O Yb Ra Ra Yb Ra Yb O O Yb O O O O O O Ra O", "tags": "011001110001000011001101111100011001001110000010100101100001111000110011111211222221112122211112112122211122112122221122112121221122211222111212111111111111111111", "positions_angstrom": [[9.02, 7.674, 6.28], [9.452, 8.435, 11.825], [4.529, 9.608, 11.503], [6.569, 7.898, 8.89], [5.704, 0.952, 7.932], [3.174, 7.977, 15.066], [7.43, 5.767, 12.927], [2.682, 1.888, 9.589], [7.184, 9.766, 6.342], [5.627, 4.313, 5.714], [6.888, 3.154, 7.599], [2.98, 4.79, 9.729], [9.786, 10.264, 6.24], [10.114, 6.482, 6.618], [3.222, 9.884, 6.56], [6.782, 3.162, 5.971], [10.372, 7.572, 12.65], [2.372, 0.044, 15.331], [4.653, 4.762, 6.98], [9.652, 3.538, 6.255], [5.76, 6.15, 10.667], [1.035, 6.032, 10.81], [3.261, 10.345, 8.113], [5.698, 2.574, 9.99], [5.938, 5.678, 12.236], [2.404, 6.31, 10.001], [2.08, 9.866, 10.419], [3.03, 8.984, 11.444], [9.175, 4.836, 8.877], [6.327, 1.685, 5.48], [5.993, 0.391, 6.408], [7.313, 10.218, 10.261], [5.346, 10.349, 12.711], [0.166, 2.249, 6.113], [3.303, 5.57, 6.556], [10.302, 4.692, 12.868], [5.41, 5.811, 7.946], [2.508, 6.942, 6.972], [5.319, 1.435, 12.418], [5.225, 2.749, 11.533], [7.714, 8.844, 9.54], [2.224, 7.022, 8.565], [3.272, 8.268, 6.48], [9.987, 6.098, 8.21], [8.67, 9.215, 6.771], [1.891, 0.118, 5.939], [8.531, 7.903, 10.639], [4.352, 3.371, 7.816], [8.098, 1.834, 11.707], [10.084, 5.055, 5.808], [0.534, 0.724, 6.643], [9.537, 4.433, 10.398], [1.067, 7.062, 6.261], [2.416, 9.095, 12.952], [6.104, 3.974, 12.104], [8.748, 9.251, 8.392], [8.274, 3.358, 5.399], [9.363, 3.619, 7.838], [5.638, 2.512, 8.405], [3.698, 3.208, 11.603], [7.916, 0.285, 11.693], [4.877, 6.132, 13.315], [0.336, 4.699, 11.388], [4.597, 10.316, 5.84], [0.81, 0.624, 8.272], [6.348, 6.304, 9.146], [2.651, 3.296, 10.4], [3.126, 9.486, 14.464], [2.168, 0.381, 9.162], [7.698, 5.417, 9.141], [9.361, 10.013, 11.963], [3.132, 7.448, 10.911], [4.039, 6.096, 15.538], [1.094, 8.757, 18.843], [6.534, 8.768, 20.986], [1.3, 0.673, 24.151], [1.145, 10.025, 20.375], [1.151, 6.232, 18.789], [3.049, 7.072, 24.583], [3.048, 9.879, 24.524], [6.547, 9.881, 24.531], [6.55, 1.822, 24.582], [3.049, 4.63, 24.529], [6.455, 3.389, 20.996], [5.163, 3.946, 18.711], [1.4, 0.991, 19.081], [8.289, 4.676, 22.575], [8.226, 0.474, 15.561], [8.298, 7.398, 22.767], [8.298, 0.676, 24.154], [4.798, 9.924, 22.57], [7.596, 4.447, 16.648], [6.384, 1.789, 17.27], [4.936, 9.95, 20.335], [-0.425, 8.628, 20.939], [1.299, 5.924, 24.156], [8.656, 8.765, 18.687], [7.958, 3.319, 14.442], [8.288, 9.925, 22.569], [-0.471, 5.946, 20.788], [6.547, 4.632, 24.537], [4.798, 4.676, 22.574], [4.8, 0.674, 24.155], [8.247, 3.179, 19.173], [4.707, 4.752, 20.559], [3.017, 9.104, 20.791], [3.049, 1.82, 24.581], [-0.45, 3.26, 23.055], [-0.268, 2.258, 19.242], [1.39, 4.854, 20.405], [1.297, 4.672, 22.573], [-0.361, 3.454, 20.92], [3.051, 8.51, 23.052], [1.3, 2.145, 22.764], [4.799, 7.397, 22.77], [1.296, 9.92, 22.568], [8.008, 2.237, 16.245], [-0.468, 7.306, 19.314], [-0.453, 9.88, 24.521], [-0.45, 7.072, 24.581], [4.572, 1.29, 19.677], [3.024, 3.588, 20.935], [-0.45, 8.509, 23.051], [9.765, 0.608, 20.342], [6.549, 3.265, 23.058], [8.267, 9.709, 20.424], [6.55, 7.074, 24.584], [3.05, 3.261, 23.055], [1.133, 3.649, 18.802], [8.304, 4.797, 20.433], [-0.449, 1.821, 24.58], [8.298, 5.926, 24.158], [4.801, 2.148, 22.769], [4.648, 8.975, 18.674], [6.783, 5.038, 14.968], [4.8, 5.925, 24.159], [8.299, 2.149, 22.767], [-0.452, 4.63, 24.526], [6.276, 6.711, 15.897], [6.325, 2.264, 19.256], [3.208, 6.072, 20.38], [1.299, 7.394, 22.766], [8.601, 5.959, 18.678], [6.549, 8.514, 23.055], [9.746, 2.148, 17.234], [1.267, 7.04, 14.227], [6.51, 9.412, 16.804], [3.235, 2.281, 17.572], [8.381, 3.752, 12.514], [0.041, 9.978, 16.576], [2.998, 7.566, 18.908], [1.197, 3.38, 11.043], [0.056, 7.438, 15.701], [6.375, 5.668, 17.965], [5.049, 4.341, 15.403], [4.135, 6.352, 17.475], [4.674, 9.956, 14.115], [6.922, 9.993, 12.741], [2.241, 5.43, 15.148], [6.919, 0.402, 19.661], [-0.032, 4.931, 16.699], [6.458, 5.794, 20.128]]}, "run_times": ["melt and quench of 2 cells with the learned potential PET-MAD, 64 runs (162 atoms): 2,057 to 6,083 s each on 4 vCPUs (AMD EPYC, Intel Xeon).", "r²SCAN relaxation in VASP, 128 runs (162 atoms): 1,213 to 7,098 s each on 16 vCPUs (AMD EPYC, Intel Xeon).", "HSE06 single point in VASP, 4 runs (162 atoms): 1,849 to 2,240 s each on 16 vCPUs (AMD EPYC, Intel Xeon)."]}